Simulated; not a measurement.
{"formula": "CoPtB", "space_group": "Fdd2", "property": "orbital make-up of the electronic states", "method": {"name": "r²SCAN, with Löwdin's projections of the states", "program": "our DFT code", "known_error": "In our tests on 61 crystals, our DFT code and VASP agreed within 0.05 eV on a centre and 1 point on a share nine times in ten, but another choice of orbitals often changes a share by 10 to 60% of itself, and typically moves a centre by 0.1 eV, or by 0.3 for an early metal's d and 0.7 for a metal's p."}, "notes": ["Our DFT code projects the states on free atoms' orbitals, made orthogonal by Löwdin's method, and our own script averages over energy, so counts and shares are approximate.", "A shell's centre is the mean energy of the middle 80% of its filled states, over all its element's atoms, and its marks are the means around their 10% and 90% points. Its count includes its share of the bonds, so a formally empty shell has one too.", "Energies are from the Fermi level, and states are counted down to −12 eV, or −17 for B 2p. A shell may have gaps between its marks, so its centre is a mean and needn't be a level. Weight in a distant band can pull a mark far out, and the centre too.", "Densities of states are of both spins, and are converged to about 5%, except beside narrow peaks and in dips. Those at the Fermi level are averaged over about 0.1 eV, so beside a steep edge they take in its tail.", "The rest of the states lies in shells that aren't named, such as most elements' outer s, or in no orbital, as between the atoms. Most metals' empty p shells aren't projected on, so their neighbours' counts and shares take in part of that weight.", "These states are calculated without spin–orbit coupling, which would split Pt 5d.", "The remaining notes are on the crystal's structure and ground state.", "r²SCAN puts the magnetic metals Cr, Fe and Co too low in energy beside many of their compounds, so one that has been made can seem unstable, most of all where that element is among its competing phases.", "r²SCAN can give a metal moments that are too large, or that the real one lacks, and can choose the wrong order."], "structure": {"cell": {"a": 8.4, "b": 9.861, "c": 6.357}, "sites": [["Co", "16b", 0.0189, 0.1257, 0], ["Pt", "16b", 0.0705, 0.1255, 0.5747], ["B", "16b", 0.0607, 0.2303, 0.2741]], "relaxed_in": "r²SCAN", "starting_structure": "a guess, made by putting other elements into a structure that a learned potential had relaxed, and scaling its cell"}, "values": {"filled_shells": {"Co 3d": {"electrons_per_atom": 7.8, "centre_eV": -2.05, "lower_mark_eV": -4.7, "upper_mark_eV": -0.5}, "Pt 5d": {"electrons_per_atom": 8.8, "centre_eV": -4.02, "lower_mark_eV": -6.9, "upper_mark_eV": -1.1}, "B 2p": {"electrons_per_atom": 2.6, "centre_eV": -4.72, "lower_mark_eV": -7.3, "upper_mark_eV": -1.7}}, "states_at_the_fermi_level_per_eV_per_atom": 0.51, "mean_states_per_eV_per_atom_in_ranges_from_the_fermi_level": {"−1.5 to 0 eV": 1.1, "−0.3 to 0 eV": 0.6, "0 to 0.3 eV": 0.41, "0 to 1.5 eV": 0.4}, "shares_at_the_fermi_level_percent": {"Co 3d": 59, "Pt 5d": 23, "B 2p": 9, "the rest": 9}, "states_at_the_fermi_level_per_eV_per_atom_of_its_element": {"Co 3d": 0.91, "Pt 5d": 0.35, "B 2p": 0.14}}, "ground_state": {"method": "r²SCAN", "program": "our DFT code", "energy_above_hull_meV_per_atom": 111, "magnetic_order": "ferromagnetic"}, "notes_on_the_results": {"notes": ["Within 1.5 eV of the Fermi level the density of states, per eV and atom and averaged over about 0.1 eV, is highest (1.58) at −1.10 eV. It stays above half of that from −2.58 to −0.33 eV, which reaches beyond those 1.5 eV. Within 1.5 eV of the Fermi level it is lowest (0.34) at the upper end of that range."]}, "run_times": {"this_property": ["Our DFT code, r²SCAN single point with density of states (12 atoms, 8×8×8 k-mesh, 15×15×15 k-mesh for the density of states, spin-polarised): 2.5 min on 16 vCPUs (AMD EPYC)."]}}